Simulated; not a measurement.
{"formula": "FeAsP", "space_group": "Pmn2_1", "property": "relaxed structure and formation energy", "method": {"name": "r²SCAN", "program": "our DFT code", "known_error": "On compounds other than oxides and halides in our tests, it missed measured formation enthalpies by 0.06 eV per atom and volumes by 1.6% on average. Its competing phases and elements may have used any of our builds. Put on one zero, their energies agreed within 0.13 meV per atom in nine of ten, but about one magnetic run in fifty ended in another state."}, "notes": ["A learned potential took the relaxation's first steps, and DFT finished it. No distortion of lower symmetry was looked for, except any that an order of spins or orbitals brings, so the crystal may be unstable against one.", "The hull is built from a list of measured and predicted phases of these elements, in the same method. Most of those were relaxed by a learned potential and then loosely by DFT, which in a few left the potential's cell as it was.", "In our tests the cohesive energies of 22 transition metals missed by 0.4 eV per atom on average, and a compound carries its elements' errors in proportion.", "Our list of phases has no other structure of this formula, so none was compared.", "r²SCAN puts the magnetic metals Cr, Fe and Co too low in energy beside many of their compounds, so one that has been made can seem unstable, most of all where that element is among its competing phases. In our tests, the formation energies of CoSb, Co₂P, Zr₂Co, HfCo₂, FeGe, FeSi and Cr₃Si lay about 0.1 to 0.2 eV per atom above measured ones, but those of Pt's alloys with Cr or Fe (CrPt₃, FePt, FePt₃ and Fe₃Pt) lay about as far below."], "caution": "Some of these results are doubtful; see the notes after them.", "structure": {"cell": {"a": 2.797, "b": 5.095, "c": 5.797}, "sites": [["Fe", "2a", 0, 0.2327, 0], ["As", "2a", 0, 0.4207, 0.3725], ["P", "2a", 0, 0.0697, 0.6404]], "relaxed_in": "r²SCAN", "before_relaxation": {"source": "a calculated one from the Alexandria database", "space_group": "Pmn2_1", "cell": {"a": 2.807, "b": 5.14, "c": 5.815}, "sites": [["Fe", "2a", 0, 0.2319, 0], ["As", "2a", 0, 0.42, 0.3717], ["P", "2a", 0, 0.0691, 0.6434]]}}, "values": {"formation_energy_eV_per_atom": -0.268, "energy_above_hull_meV_per_atom": 31, "cohesive_energy_eV_per_atom": 3.91, "band_gap_eV": 0.58, "gap_is_direct": false, "least_direct_gap_eV": 0.79, "density_g_per_cm3": 6.5, "volume_Å3_per_atom": 13.77, "magnetic_order": "none", "dimensions_of_bonding": 3, "is_polar": true, "nearest_neighbours_Å": {"Fe–P": 2.23, "Fe–As": 2.36}, "neighbours": {"Fe": "3 P (2 at 2.23 and 1 at 2.24 Å), 3 As (1 at 2.36 and 2 at 2.37 Å) and 2 Fe at 2.80 Å [FeP₃As₃ octahedron, angles 72 to 105°]", "As": "3 Fe (1 at 2.36 and 2 at 2.37 Å), 1 P at 2.37 Å and 2 As at 2.80 Å", "P": "3 Fe (2 at 2.23 and 1 at 2.24 Å) and 1 As at 2.37 Å"}, "lowest_mixture_of_other_formulas": [{"formula": "FeP", "space_group": "Pnma", "share_of_atoms": 0.667, "formation_energy_eV_per_atom": -0.45, "structure_is_from": "the Materials Project"}, {"formula": "As", "share_of_atoms": 0.333}], "energy_above_that_mixture_meV_per_atom": 31}, "repeats": [{"of": "relaxation and ground state", "report": ["VASP relaxed FeAsP again in r²SCAN, from our DFT code's structure but with its own starting spins, with VASP's own PAW files and energies of the elements. Our DFT code's values are in brackets.", "It has space group Pmn2_1, with a = 2.797 Å (2.797 Å), b = 5.094 Å (5.095 Å), c = 5.796 Å (5.797 Å), and no atom shifted by more than 0.001 Å within the cell.", "Formation energy: −0.268 eV per atom (−0.268).", "Volume: 13.76 Å³ per atom (13.77).", "Gap: 0.58 eV (0.58)."], "run_times": {"this_calculation": ["The learned potential PET-OMat, finite-difference Hessian to precondition DFT's relaxation (6 atoms): 9 s on 4 vCPUs (AMD EPYC)."]}}], "notes_on_the_results": {"notes": ["With a gap as narrow as this crystal's, r²SCAN can put the wrong valley lowest, as it does in Ge.", "Through its 3 P, Fe shares corners with 6 Fe (Fe–P–Fe 78 to 126°). That count leaves out As.", "The formation energy is relative to ferromagnetic bcc Fe, black As (not its usual form) and black P (measured enthalpies usually start from red P or else from white P, which lies higher).", "The relaxed crystal is itself among the listed phases, one from Alexandria.", "No moments survive from a start with parallel spins.", "The band gap is indirect, from a point near k = (0.21, 0, 0.48) to a point near k = (0.28, 0, 0). The least direct gap lies at a point near k = (0.27, 0, 0.24). Here k is in the reciprocal axes of the conventional cell.", "At its size, the gap in r²SCAN is typically 20 to 40% too narrow, by our tests, and can be under half the real one."]}, "run_times": {"relaxation_and_ground_state": ["The learned potential PET-OMat, first guess at the structure, which DFT may not use (6 atoms): 7 s on 4 vCPUs (Intel Xeon).", "Our DFT code, r²SCAN single point, 3 runs (6 atoms): from 11 s (108 k-points, spin-polarised) to 19 s (480 k-points) on 4 vCPUs (AMD EPYC), summing to 41 s.", "Our DFT code, r²SCAN relaxation (6 atoms, 224 k-points, 8 steps): 19 s on 4 vCPUs (AMD EPYC).", "Our DFT code, r²SCAN single point with band energies, 3 runs (6 atoms, 270 k-points): from 6 s (bands at 10 k-points) to 16 s (bands at 257 k-points) on 4 vCPUs (AMD EPYC), summing to 32 s.", "Together these used 6.6 vCPU-minutes."]}}